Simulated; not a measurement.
{"material": "amorphous Al₆₂Hf₃₈ oxide", "family": "amorphous high-κ oxides", "design": {"base": "Al", "second": "Hf", "second_percent": 38, "third": null, "third_percent": 0, "fourth": null, "fourth_percent": 0, "nitrogen": 0}, "nominal_atomic_percent": {"Al": 23.05, "Hf": 14.13, "O": 62.83}, "method": "The learned potential PET-MAD-S 1.6 cooled 6 melts of about 100 atoms (starting temperature 3900 to 4100 K) at 85 to 91 K/ps, with its pressure corrected to DFT's, to 45% of their starting temperature, and then to 300 K in a few ps. r²SCAN+rVV10 then relaxed each glass's atoms and volume at 0 K. Springs kept the hot anions from pairing. So fast a quench leaves more disorder than a real glass has, and the composition may really crystallise or unmix. VASP then calculated the cells in r²SCAN+rVV10 at one k-point, without spin. A cell counts as relaxed if no force is over 0.15 eV/Å. A learned potential proposes how the ions follow a strain or a field, and directions in which it slides are pinned. That can leave one cell's modulus a fifth too high. The moduli are Voigt's averages, an upper bound. Neighbours are counted within 1.32 times the cation's usual distance to its three nearest anions, and their means are over the cations. The mean bond length averages each kind of bond's median. The formation energy is from the elements' crystals and molecules, whose runs had their own cutoff and k-meshes, with no correction. The electrons' responses are plain r²SCAN's. The spectrum is of independent electrons on a finer mesh, with the empty bands raised by HSE06's shift. Tauc's line is fitted where α is 30,000 to 200,000 per cm, and no gap is given where it ends well below the cells' lowest transitions. The index is at 633 nm, from ε∞ in a finite field, with that spectrum's dispersion.", "check_against_measurements": {"summary": "Against measurements on dense films and bulk glasses of oxides and oxynitrides, this method's mean error, and its root-mean-square error in a change, were: density 1% low and 5% (45 cases); Young's modulus 18% low and 21% (29 cases); index 1% high and 3% (34 cases); dielectric constant κ 3% low and 37% (76 cases); Tauc gap 13% low and 23% (31 cases, and 1 with no value). Over amorphous materials of all sorts, they were 1% high and 2% for 50 bond lengths, and 1% high and 13% for 53 coordination numbers. No formation energy or thermal conductivity was compared.", "properties": {"density": {"bar": "met", "least_change_taken_as_resolved": "12%"}, "Young's modulus": {"bar": "missed, with an error in a change of 21% (23% among films), against a bar of 11% and 64% for predicting no change", "least_change_taken_as_resolved": "26%"}, "refractive index": {"bar": "missed, with an error in a change of 4.1% among films, against a bar of 3.5% and 19% for predicting no change", "least_change_taken_as_resolved": "7%"}, "dielectric constant κ": {"bar": "missed, with an error in a change of 37% (45% among films), against a bar of 15% and 90% for predicting no change", "least_change_taken_as_resolved": "57%"}, "Tauc gap": {"bar": "missed, with an error in a change of 23%, against a bar of 9% and 39% for predicting no change", "least_change_taken_as_resolved": "26%"}, "mean bond length": {"bar": "missed, with an error in a change of 2.7% among films, against a bar of 2% and 22% for predicting no change", "least_change_taken_as_resolved": "4%"}, "mean coordination number": {"bar": "missed, with an error in a change of 13% (15% among films), against a bar of 10% and 69% for predicting no change", "least_change_taken_as_resolved": "17%"}}}, "density_g_per_cm3": {"mean": 6.064, "standard_error": 0.067, "cells": 6}, "youngs_modulus_gpa": {"mean": 160.086, "standard_error": 6.477, "cells": 6}, "refractive_index": {"mean": 1.864, "standard_error": 0.01, "cells": 4}, "static_dielectric_constant": {"mean": 12.253, "standard_error": 0.705, "cells": 4}, "tauc_gap_ev": {"mean": 5.815, "standard_error": 0.094, "cells": 4}, "mean_coordination": {"mean": 5.288, "standard_error": 0.057, "cells": 6}, "mean_bond_length_angstrom": {"mean": 1.945, "standard_error": 0.004, "cells": 6}, "formation_energy_ev_per_atom": {"mean": -3.427, "standard_error": 0.004, "cells": 6}, "reuss_lower_bound_on_youngs_modulus_gpa": 147.737, "neighbours": {"Al": {"O": {"number": 4.652, "median_distance_angstrom": 1.812}}, "Hf": {"O": {"number": 6.333, "median_distance_angstrom": 2.106}}, "O": {"Al": {"number": 1.712, "median_distance_angstrom": 1.812}, "Hf": {"number": 1.419, "median_distance_angstrom": 2.106}}}, "spectrum": {"note": "Near and below the gap it includes the defect states that so fast a quench leaves.", "photon_energy_ev": [4.8, 5.3, 5.8, 6.3, 6.8, 7.3, 7.8, 8.3, 8.8], "epsilon_2": [0.0, 0.001, 0.036, 0.226, 0.825, 1.596, 2.433, 3.032, 3.276]}, "notes_on_the_results": {"remarks": ["HSE06's highest filled and lowest empty levels at Γ, which may be a defect's, lie 5.49, 5.79, 5.15, 5.60 eV apart in the cells. It puts the six levels on each side of the gap 1.16 eV further apart, on average, than r²SCAN does.", "Tauc's line is fitted to the cells' mean r²SCAN spectrum of independent electrons, raised by that much, where α is 30,000 to 200,000 cm⁻¹. α first reaches 10,000 cm⁻¹ at 6.00 eV and 100,000 cm⁻¹ at 6.75 eV.", "The cells' own indices are 1.866, 1.845, 1.891, 1.851, and those cells' mean density is 6.069 g/cm³."]}, "run_times": ["melt and quench on the learned potential PET-MAD-S 1.6 (with VASP's single points, to correct its pressure), 2 runs (97 atoms): 5,755 to 5,774 s each on 4 vCPUs (Intel Xeon).", "r²SCAN+rVV10 relaxation in VASP, 6 runs (97 to 102 atoms): 198 to 741 s each on 16 vCPUs (AMD EPYC, Intel Xeon).", "r²SCAN response to a field in VASP, 4 runs (97 to 102 atoms): 584 to 1,551 s each on 16 vCPUs (AMD EPYC, Intel Xeon).", "r²SCAN+rVV10 force constants in VASP, 4 runs (97 to 102 atoms): 416 to 525 s each on 16 vCPUs (AMD EPYC, Intel Xeon).", "r²SCAN+rVV10 elastic constants in VASP, 6 runs (97 to 102 atoms): 603 to 1,373 s each on 16 vCPUs (AMD EPYC, Intel Xeon).", "HSE06 levels in VASP, 4 runs (97 to 102 atoms): 119 to 205 s each on 16 vCPUs (AMD EPYC).", "r²SCAN optical spectrum in VASP, 4 runs (97 to 102 atoms): 352 to 506 s each on 16 vCPUs (AMD EPYC, Intel Xeon).", "melt and quench on the learned potential PET-MAD-S 1.6, 4 runs (97 to 102 atoms): 4,999 to 9,044 s each on 4 vCPUs (AMD EPYC)."]}